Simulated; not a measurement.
{"formula": "Y6RhO12", "space_group": "R-3", "property": "altermagnetism and spin splitting", "method": {"name": "r²SCAN", "program": "dft", "known_error": "Its classing of a given order agreed with a second analysis for all 137 antiferromagnets in our tests, so it is as sure as the calculated order and structure."}, "notes": ["These values belong to the calculated collinear order, which may well not be the real one, and another order would have others.", "The remaining notes are on the crystal's structure and ground state.", "r²SCAN can choose the wrong magnetic order, or give one to a crystal that really has none."], "caution": "The crystal's structure or ground state is in some doubt; see the notes after the results.", "values": {"is_altermagnet": false, "largest_spin_moment_within_a_sphere_μB": 1.31}, "structure": {"cell": {"a": 9.731, "c": 9.332}, "sites": [["Y", "18f", 0.0438, 0.2559, 0.6445], ["Rh", "3a", 0, 0, 0], ["O", "18f", 0.0331, 0.2243, 0.4013], ["O", "18f", 0.0426, 0.1868, 0.8892]], "relaxed_in": "r²SCAN", "starting_structure": "a calculated one from the Alexandria database"}, "ground_state": {"method": "r²SCAN", "program": "dft", "energy_above_hull_meV_per_atom": 30, "magnetic_order": "antiferromagnetic"}, "notes_on_the_results": {"notes": ["In the calculated order, spins are opposed in 1/3 of the Rh–Rh pairs at 6.42 Å and in 2/3 at 8.38 Å. The real crystal's pattern can be another.", "It isn't an altermagnet, since a translation takes one spin's atoms to the other's, which makes the two spins' bands the same at every k-point. None of the orders that were searched is one.", "The remaining notes are on the crystal's structure and ground state.", "Without a U, the gap in r²SCAN of a compound with moments on an open d shell can be several times too narrow.", "The ground state leaves out spin–orbit coupling, which is strong on Rh, and can change or remove the moments, and with them the order and any gap."]}}